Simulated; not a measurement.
{"defect": "interstitial Cu", "place": "2.4 Å into the amorphous SiO₂ from interface 3, the second interface of SiO₂ with HfO₂", "stack": "HfO₂/SiO₂ on Si(001) (model 2)", "series": ["an interstitial at one place by the interface (at atom O236) in a stack of HfO₂/SiO₂ on Si(001) (model 2), by its element"], "model": "The clean cell has 289 atoms and is 10.9 × 10.9 Å in the plane. It repeats 16 Å of Si, 6 Å of amorphous SiO₂, 11 Å of amorphous HfO₂ and 6 Å of amorphous SiO₂, with no vacuum. The cell is a periodic stack of 16 Å of Si(001), at its own r²SCAN lattice in the plane, and 11 Å of amorphous HfO₂, of about 9.3 g/cm³, with 6 Å of amorphous SiO₂ between them on each side. The channel's two faces have 24 Si–O and 4 Si–H bonds, and 2 Si–Si between their own atoms. The film has just enough oxygen to close every shell. The learned potentials NEP89 and PET-MAD melted the film and cooled it over about 160 ps, with restraints that kept the faces' chosen bonds, the layers and a small dipole, and kept it from crystallising. It was chosen from several such quenches for a clean gap and a weak field in the channel, in r²SCAN. r²SCAN made and undid 48 defects in it, to let it settle, and relaxed its atoms and its period. A real interface has many local structures, and this is only one model. The disorder of so small a cell leaves a built-in field of about 0.6 V/nm in the film, in HSE06, which shifts its levels with depth.", "method": "Plane-wave PAW DFT in our DFT code, with waves that fade out about a cutoff of 510 eV and end at 561, the one k-point (¼, ¼, ¼) and 0.01 eV of Gaussian smearing. The meta-GGA r²SCAN and the screened hybrid HSE06 each relaxed all the atoms, at a fixed lattice. The learned potential PET-MAD, which knows no charge, relaxed 76 starts near this site and proposed 22 forms. Rough neutral single points, and then the relaxed states' orbitals, suggested which charges could be stable with the Fermi level between about -1.6 and 2.7 eV on HSE06's scale below. No charge past ±4 was tried, nor past ±2 in a cell that differs from the clean one only by an O atom or an added H. r²SCAN relaxed the likeliest forms, and some that were built by rule, with the charge +2, +1 or 0. In each charge that it held, it also relaxed any new form among the lowest two that another learned potential found from those forms and 32 or more distortions. That search had two rounds, whose starts and forms are counted together, repeats included. The second had more and other distortions, and handed up to twice as many forms to r²SCAN. HSE06 relaxed the lowest of them and further starts, with the charge +1. Each charge's lowest state was then solved again, in every functional, with a free spin and a search for lower electronic states. A charge counts only if it stays at the defect. Its periodic images are removed by this study's own solution of Komsa and Pasquarello's model, with a Gaussian charge and a fitted dipole between layers of calculated permittivity, lined up at the far atoms. As a check, HSE06 relaxed each state again in a cell of twice the area, without that search. A layer's band edges are calculated apart, in the same functional on a k-mesh, and lined up by the potential at its inner atoms. They are the bulk material's, and lack a thin layer's confinement, though a monolayer's are those of the lone sheet. A crystal's have r²SCAN's shift from spin–orbit coupling, which nothing else has, and a glass's lie in the tails of its bands. No energy has vibrations or temperature.", "known_errors": "Against 10 measured levels of dangling bonds at Si and SiC under SiO₂, HSE06 was 0.58 eV off on average (28% of the gap). That failed our check, as it did no better between like cases than predicting no change. On Si its +1/0 levels were on average 0.31 eV too low (28%), and its 0/−1 levels 0.13 eV too high (12%). On SiC those of a C adatom over a second-layer C, which may not be the measured centre, were 2.01 eV too high (62%). Against 46 measured levels of main-group defects in bulk crystals, placed in the middle of such stacks' channels, HSE06 gave a value for 43, and was 0.13 eV off on average (7% of the gap). That missed our marks, but beat predicting no change between like cases. Against 24 measured levels of transition metals placed likewise, HSE06 was 0.18 eV off on average (13% of the gap). That passed our check. Against 9 measured levels in insulators, which are less surely assigned, HSE06 gave a value for 7, and was 0.54 eV off on average (8% of the insulator's calculated gap), mostly too low. That missed our marks, but beat predicting no change between like cases. Against 36 measured valence offsets at insulators, HSE06 was 0.73 eV off on average (36% of their size), mostly too low. That missed our marks, but beat predicting no change between like cases. HSE06's isotropic hyperfine couplings were a median of 22% from 9 measured ones. That missed our marks, but beat predicting no change between like cases. This stack's HSE06 barrier for holes from Si into amorphous SiO₂, as a mean over its interfaces, is 0.63 eV (14%) under the median of 4 laboratories' measurements. This stack's HSE06 barrier for holes from amorphous HfO₂ into amorphous SiO₂, as a mean over its interfaces, is 0.32 eV (32%) under the median of 2 laboratories' measurements. This stack's HSE06 barrier for electrons from the valence edge of Si into amorphous SiO₂, as a mean over its interfaces, is 0.60 eV (14%) under the median of 2 laboratories' measurements. A 4×4 k-mesh moved r²SCAN's formation energies of seven defects by up to 0.03 eV (about 1%) in a stack on Si that is 12 Å wide, and a Si vacancy's by 0.18 eV (about 5%) in one of 11 Å. The search for forms had one round unless the method says two, and it can miss a lower one, above all in a glass. After one round, a harder search put some charge over 0.1 eV lower in r²SCAN in 18 of 70 random defects, by 0.55 eV on average (19% of those formation energies) and up to 1.3. After two, a third round did so in 8 of 50 others, by 0.47 eV on average (23% of those formation energies) and up to 1.0. A state with fewer than two unpaired electrons had our DFT code's light search for lower electronic states, and its standard one lowered none of 180 such states. In 139 defects, VASP's r²SCAN levels on the same structures differed by 0.02 eV on average (0.8% of the first layer's HSE06 gap).", "notes": ["Other charges were tried only in r²SCAN, which gave none that HSE06 took up. This cell can't show a shallow level.", "The defect may have further levels in its own layer's wider gap, since a charge whose orbital lies in the bands of Si can't be kept on it here."], "conventions": "Edges, levels and orbitals count from each functional's own valence edge of Si, where that layer comes nearest to the defect. A formation energy has the Fermi level there, and exchanges atoms with fcc Cu. A solid element has its r²SCAN structure, a dense k-mesh, and no spin unless it's Cr, Mn, Fe, Co or Ni. A hybrid's energy for a metal is a doubtful zero, as the program often warned there of an unstable state, and its search lowered Co and Ni by 0.1 to 0.3 eV an atom. Atoms keep their numbers in the clean stack. The near atoms' places count from the defect's centre, with z across the layers. Each is at its periodic image nearest that, so a bond may cross the cell's edge. An IAO charge is an atom's charge in our DFT code's intrinsic atomic orbitals.", "band_edges_eV": {"HSE06": {"Si": {"valence": 0.0, "conduction": 1.13}, "amorphous HfO₂": {"valence": -2.75, "conduction": 2.81}, "amorphous SiO₂": {"valence": -3.64, "conduction": 3.84}}, "HISS": {"Si": {"valence": 0.0, "conduction": 1.41}, "amorphous HfO₂": {"valence": -3.12, "conduction": 3.23}, "amorphous SiO₂": {"valence": -4.14, "conduction": 4.4}}, "TASK": {"Si": {"valence": 0.0, "conduction": 1.0}, "amorphous HfO₂": {"valence": -2.51, "conduction": 2.81}, "amorphous SiO₂": {"valence": -3.4, "conduction": 5.1}}, "r²SCAN": {"Si": {"valence": 0.0, "conduction": 0.76}, "amorphous HfO₂": {"valence": -2.27, "conduction": 2.17}, "amorphous SiO₂": {"valence": -3.06, "conduction": 3.31}}, "G₀W₀ from HSE06, in the bulk crystal, on HSE06's scale, with no like correction to the defect's levels": {"known_error": "G₀W₀'s edges aren't shown to be better than the hybrids'. It has no vertex terms or vibrations, its gap of Si is 1.41 eV, or 26% over the 1.12 measured at room temperature, and a start from r²SCAN made seven crystals' gaps 6 to 15% narrower.", "Si": {"valence": -0.55, "conduction": 0.86}}}, "lowest held charges as the Fermi level rises through the gap of Si": {"HSE06": ["+1"], "HISS": ["+1"], "TASK": ["+1"], "r²SCAN": ["+1"]}, "charge_states": [{"charge": "+1", "formation_energy_eV": {"HSE06": 1.2, "HISS": 0.9, "r²SCAN": 1.84}, "in_HSE06": {"net_spin_moment_mu_B": 0, "atoms": [{"atom": "Cu290", "bonds_angstrom": {"O236": 1.952, "O260": 2.035}, "bond_angles_degrees": [146.9], "iao_charge": 0.75}, {"atom": "Hf150", "bonds_angstrom": {"O274": 1.973, "O234": 1.995, "O224": 2.032, "O154": 2.162, "O265": 2.193}, "iao_charge": 1.63, "iao_charge_in_the_clean_stack": 1.61}, {"atom": "O207", "bonds_angstrom": {"Hf213": 2.039, "Hf172": 2.267, "Hf267": 2.313, "Hf158": 2.769}, "bond_angles_degrees": [79.1, 86.8, 89.4, 100.5, 142.2, 165.7], "iao_charge": -0.82, "iao_charge_in_the_clean_stack": -0.84}], "new_bonds_angstrom": {"O236–Cu290": 1.95, "O260–Cu290": 2.03}, "broken_bonds_angstrom": {"Hf150–O207": 2.92}, "largest_move_of_a_host_atom_angstrom": {"within 5 Å": 0.67, "beyond": 0.54}, "localised_orbitals": [{"eV": -2.89, "spin": "both", "filling": 1.0, "share_on_the_near_atoms": 0.98, "largest_shares": {"Cu290": 0.94}}, {"eV": -2.7, "spin": "both", "filling": 1.0, "share_on_the_near_atoms": 0.75, "largest_shares": {"Cu290": 0.65}}, {"eV": -2.65, "spin": "both", "filling": 1.0, "share_on_the_near_atoms": 0.74, "largest_shares": {"Cu290": 0.68}}, {"eV": -2.0, "spin": "both", "filling": 1.0, "share_on_the_near_atoms": 0.88, "largest_shares": {"Cu290": 0.71}}], "included_correction_for_periodic_images_eV": -0.03, "near_atoms_angstrom": {"Cu290": [0.0, 0.0, 0.0], "O236": [0.02, -0.86, -1.75], "O260": [0.63, 1.56, 1.14], "O256": [1.95, 0.92, -1.07], "Si287": [1.67, 2.11, -0.05], "O167": [-1.73, -2.29, -0.59], "Si130": [-0.59, -2.37, -1.79], "Hf198": [1.37, 0.37, -2.91], "Si276": [-0.14, 2.46, 2.31], "O272": [-3.29, -0.01, -0.8], "O204": [0.79, 3.28, -0.7], "O112": [-0.83, 1.31, 3.17], "Si286": [-3.22, -1.71, -0.76], "O163": [0.12, 2.18, -3.03], "O189": [0.47, -3.55, -1.45], "O159": [-3.18, 2.25, 0.55], "Si203": [-0.09, 3.47, -2.05], "Hf213": [-3.07, -3.23, -3.98], "Hf172": [-1.99, -0.83, -5.99], "O207": [-2.31, -3.07, -5.87], "Hf267": [-0.35, -3.3, -7.07], "Hf158": [-2.07, 5.06, -5.97], "O224": [-4.78, -2.62, -7.35], "O274": [-1.83, -4.62, -7.9], "O234": [-4.04, 5.44, -6.67], "Hf150": [-3.73, -4.16, -8.17], "O265": [-4.86, -3.31, -9.84], "O154": [-4.17, 5.17, -9.61]}}, "change of HSE06's formation energy in a cell of twice the area, eV": 0.07, "higher_forms_without_the_electronic_search": {"r²SCAN": [{"eV_higher": 0.19, "net_spin_moment_mu_B": 0, "new_bonds_angstrom": {"Hf161–O186": 2.54, "Hf183–Cu290": 2.88, "O236–Cu290": 2.03, "O264–Cu290": 2.1, "O272–Cu290": 2.35}, "broken_bonds_angstrom": {"Hf172–O207": 2.84}}, {"eV_higher": 0.23, "net_spin_moment_mu_B": 0, "new_bonds_angstrom": {"O167–Cu290": 2.02, "O256–Cu290": 1.95}}, {"eV_higher": 0.33, "net_spin_moment_mu_B": 0, "new_bonds_angstrom": {"Hf161–O186": 2.5, "O167–Cu290": 2.04, "O260–Cu290": 2.05}, "broken_bonds_angstrom": {"Hf172–O207": 2.86}}]}}], "charges_tried_and_not_held": {"r²SCAN": {"+2": "a hole lay in the stack's own filled states, wholly or in part", "0": "an electron lay in the stack's own empty states, wholly or in part"}}, "agreement_of_the_functionals": {"formation_energies_of_one_sign": "1 of 1"}, "run_times": ["r²SCAN relaxation in our DFT code (289 atoms): 183 s on 16 vCPUs (AMD EPYC).", "search of the defect's forms with the learned potential PET-MAD, 2 runs (290 atoms): 397 to 584 s each on 16 vCPUs (AMD EPYC, Intel Xeon).", "r²SCAN single point with a search for lower states in our DFT code (289 atoms): 187 s on 32 vCPUs (AMD EPYC).", "r²SCAN rough single points on the proposed forms in our DFT code, 6 runs (290 atoms): 349 to 539 s each on 16 vCPUs (AMD EPYC 9755).", "r²SCAN relaxation in our DFT code, 13 runs (290 atoms): 18 to 46 s each on one H100.", "relaxations with a learned potential, and not DFT, 2 runs (290 atoms): 8 to 17 s each on one shared H100.", "r²SCAN single point with a search for lower states in our DFT code (290 atoms): 23 s on one H100.", "HSE06 relaxation in our DFT code (289 atoms): 627 s on 32 vCPUs (AMD EPYC).", "HSE06 single point with a search for lower states in our DFT code (289 atoms): 73 s on one H200.", "HSE06 relaxation in our DFT code, 2 runs (290 to 579 atoms): 39 to 94 s each on one H100.", "HSE06 single point with a search for lower states in our DFT code (290 atoms): 86 s on one H100.", "HISS single point with a search for lower states in our DFT code (290 atoms): 105 s on one H100.", "HISS single point with a search for lower states in our DFT code (289 atoms): 122 s on one H200.", "TASK single point with a search for lower states in our DFT code (290 atoms): 38 s on one H100.", "TASK single point with a search for lower states in our DFT code (289 atoms): 224 s on 32 vCPUs (AMD EPYC).", "HSE06 relaxation in our DFT code (578 atoms): 91 s on one H200."]}